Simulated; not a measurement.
{"formula": "BaCuP2O7", "space_group": "P-1", "property": "Bader charges", "method": {"name": "r²SCAN, with Bader's analysis of the density", "program": "our DFT code", "known_error": "In our tests on over 100 crystals, our DFT code's and VASP's mean charges of an element differed by 0.01 e in the median, and by about 0.3 e at most, in perchlorates, where our DFT code's match a calculation with all the electrons."}, "notes": ["Sites are numbered by element in the order of the structure's list, and are given only where an element's atoms differ by 0.05 e or more.", "A Bader charge is not an oxidation state: in a salt it's usually smaller, and in an alloy it also counts how the atoms share the space.", "Our own script averages the atoms' charges, and gives any maximum of the density on a bond between two like atoms of a non-metal or metalloid to those atoms.", "The remaining notes are on the crystal's structure and ground state.", "r²SCAN can choose the wrong magnetic order, or give one to a crystal that really has none."], "caution": "The crystal's structure or ground state is in some doubt; see the notes after the results.", "structure": {"cell": {"a": 5.225, "b": 7.425, "c": 7.598, "alpha": 103.08, "beta": 91.38, "gamma": 95.75}, "sites": [["Ba", "2i", 0.1946, 0.2764, 0.4268], ["Cu", "2i", 0.1803, 0.1441, 0.9018], ["P", "2i", 0.2885, 0.6885, 0.9019], ["P", "2i", 0.3106, 0.7662, 0.283], ["O", "2i", 0.0871, 0.888, 0.2949], ["O", "2i", 0.0908, 0.8325, 0.9163], ["O", "2i", 0.2184, 0.5234, 0.7499], ["O", "2i", 0.2739, 0.6205, 0.0897], ["O", "2i", 0.2983, 0.6564, 0.4275], ["O", "2i", 0.4282, 0.1189, 0.7111], ["O", "2i", 0.4368, 0.2189, 0.1012]], "relaxed_in": "r²SCAN", "starting_structure": "a measured one from the Crystallography Open Database"}, "values": {"mean_charges_e": {"Ba": 1.71, "Cu": 1.3, "P": 3.86, "O": -1.53}, "charges_of_unlike_sites_e": {"O1": -1.51, "O2": -1.5, "O3": -1.56, "O4": -1.61, "O5": -1.57, "O6": -1.5, "O7": -1.49}, "mean_basin_volumes_Å3": {"Ba": 23.6, "Cu": 10.3, "P": 2.8, "O": 14.7}}, "ground_state": {"method": "r²SCAN", "program": "our DFT code", "energy_above_hull_meV_per_atom": 0, "magnetic_order": "antiferromagnetic"}, "notes_on_the_results": {"notes": ["The remaining notes are on the crystal's structure and ground state.", "Without a U, the gap in r²SCAN of a compound with moments on an open d shell can be several times too narrow."]}, "run_times": {"this_property": ["Our DFT code, r²SCAN single point with Bader charges (44 atoms, 72 k-points, spin-polarised): 53 s on 16 vCPUs (AMD EPYC)."]}}